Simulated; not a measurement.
{"formula": "Cr5Ge3", "space_group": "I4/mcm", "property": "a calculation that gave no result", "of": {"calculation": "magnetocrystalline anisotropy", "settings": {"functional": "r2SCAN", "self-consistent": false}}, "method": {"name": "magnetocrystalline anisotropy, for the crystal as relaxed in r²SCAN", "program": "dft"}, "notes": ["The remaining notes are on the crystal's structure and ground state.", "r²SCAN can give a metal moments that are too large, or that the real one lacks, and can choose the wrong order.", "r²SCAN's large moments on Cr made several metals' volumes over 5% too large in our tests."], "caution": "The crystal's structure or ground state is in some doubt; see the notes after the results.", "structure": {"cell": {"a": 9.737, "c": 4.964}, "sites": [["Cr", "4b", 0, 0.5, 0.25], ["Cr", "16k", 0.0761, 0.2319, 0], ["Ge", "4a", 0, 0, 0.25], ["Ge", "8h", 0.1668, 0.6668, 0]], "relaxed_in": "r²SCAN", "starting_structure": "a calculated one from the Materials Project"}, "ground_state": {"method": "r²SCAN", "program": "dft", "energy_above_hull_meV_per_atom": 0, "magnetic_order": "antiferromagnetic"}, "notes_on_the_results": {"notes": ["The anisotropy is not settled, since the spins' response to spin–orbit coupling comes out unstable. An unstable response may be the method's fault, or the calculated collinear order may be no minimum.", "The remaining notes are on the crystal's structure and ground state.", "In its magnetic order, a distortion shifts atoms by up to 0.08 Å, which is averaged out in the structure that is given."]}, "run_times": {"this_calculation": ["r²SCAN single point with force-theorem magnetic anisotropy, stopped by an error, 3 runs (16 atoms, 192 k-points, spin-polarised): 61 s to 2.5 min each on 16 vCPUs (AMD EPYC), summing to 5.3 min."]}}